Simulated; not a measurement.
{"formula": "LaPd6Ge4", "space_group": "P-6m2", "property": "plasma frequency and Fermi velocity", "method": {"name": "r²SCAN", "program": "The DFT code and BoltzTraP2 26.3.1", "known_error": "In our tests on 28 metals, its plasma frequencies missed the measured ones by 13% in the median and were mostly too high, most of all in the magnets Fe and FeSn, at 1.7 and 2.6 times the measured."}, "notes": ["BoltzTraP2 interpolated the bands from 629 irreducible k-points. The sums over the Fermi surface are at 300 K, without spin–orbit coupling. The plasma frequency is Drude's, unscreened. All electrons are taken to have one mean free path λ, which isn't calculated. Correlations that make electrons heavier are left out."], "structure": {"cell": {"a": 7.271, "c": 4.036}, "sites": [["La", "1a", 0, 0, 0], ["Pd", "3j", 0.5351, 0.4649, 0], ["Pd", "3k", 0.2009, 0.7991, 0.5], ["Ge", "1c", "1/3", "2/3", 0], ["Ge", "3k", 0.8048, 0.1952, 0.5]], "relaxed_in": "r²SCAN", "starting_structure": "a calculated one from the Alexandria database"}, "values": {"plasma_frequency_eV": 3.4, "rms_fermi_velocity_1e5_m_per_s": 3.84, "resistivity_times_mean_free_path_1e-16_ohm_m2": 18.5, "lowest_plasma_frequency_eV": 3.15, "highest_plasma_frequency_eV": 3.86, "resistivity_times_mean_free_path_along_best_axis_1e-16_ohm_m2": 13.6, "resistivity_times_mean_free_path_along_worst_axis_1e-16_ohm_m2": 22.6}, "ground_state": {"method": "r²SCAN", "program": "dft", "energy_above_hull_meV_per_atom": 7, "magnetic_order": "none"}, "notes_on_the_results": {"notes": ["The plasma frequency is 3.15 eV in the ab plane and 3.86 along c, with a root mean square of 3.40. On their own k-mesh, these sums have 0.50 states per eV and atom at the Fermi level.", "The resistivity times λ is 22.6 × 10⁻¹⁶ Ω m² in the ab plane and 13.6 along c, with a harmonic mean of 18.5."]}, "run_times": {"this_property": ["r²SCAN single point with band energies (11 atoms, 360 k-points, bands at 56 k-points): 35 s on 4 vCPUs (AMD EPYC).", "r²SCAN single point with band energies, 6 runs (11 atoms, 360 k-points): from 18 s (bands at 108 k-points) to 41 s (bands at 320 k-points) on 16 vCPUs (AMD EPYC), summing to 3.3 min.", "BoltzTraP2, band interpolation and Boltzmann transport, 4 runs (11 atoms, 6 bands): from 6 s (108 irreducible k-points) to 10 s (629 irreducible k-points) on 4 vCPUs (AMD EPYC), summing to 30 s.", "Together these used 57 vCPU-minutes."]}}